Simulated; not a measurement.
{"material": "amorphous Ti₀.₇Ba₀.₃O₁.₄₆N₀.₁₆ on GaN", "family": "amorphous insulators on GaN and silicon carbide", "design": {"channel": "GaN", "host": "Ti", "guest": "Ba", "share": 0.3, "nitrogen": 0.1}, "what": "one cell of amorphous Ti₀.₇Ba₀.₃O₁.₄₆N₀.₁₆", "formula": "Ba11Ti26N6O54", "method": "Quenched from the melt with the learned potential PET-MAD, which also gave the vibrations, and relaxed with its cell in r²SCAN (our DFT code). The gap with vibrations is from one snapshot, so its difference from the gap at rest is noisy. A gap is at Γ. It passes over one filled level for every 20 anions, and up to as many empty ones that are spread over fewer than ten atoms. The optical permittivity is from r²SCAN in VASP.", "check_against_measurements": {"summary": "Barriers for holes were compared with 18 photoemission values from three groups, mostly of simple oxides on GaN. A change of insulator within one group's values was 0.63 eV off, against 1.03 eV for predicting no change, but among the metal oxides alone it was hardly better than predicting no change. Barriers for electrons failed the same check (1.6 eV off, no better than no change), and oxynitrides, the interface's own dipole and the other properties are unchecked.", "properties": {"barrier for holes": {"bar": "missed, with an error in a change of 0.63 eV, where 0.5 was allowed and predicting no change gives 1.03", "least_change_taken_as_resolved": "0.65 eV"}}, "failed": {"barrier for electrons": "an error in a change of 1.63 eV, against a bar of 0.50 and 1.60 for predicting no change"}}, "known_limit": "Against 12 measured cases on GaN and SiC, ten of this method's conduction edges were within about 0.8 eV, as often high as low. MgO's was about 3 eV too low, and that of an oxide of Al and Ti 1.5 eV too high. So a change in the barrier for electrons between insulators was no better than predicting none.", "caveats": ["By our own rule, a cell is partly crystallised if its cations' strongest Bragg peak is over half a perfect crystal's. Glassy ones have 0.15 to 0.4 of it, and some lie between.", "The hybrid's gaps of these glasses can miss those of real films by about 2 eV either way. Silica's is 9.9 eV against a measured 8.9 (Afanas'ev and Stesmans, 2000), and MgO's barriers on GaN are 2.3 eV for holes and 0.1 for electrons, against a measured 1.2 and 2.8 (Supardan and colleagues, 2019)."], "quench_ps": 14.1, "partly_crystallised": false, "gap_ev": {"r2scan": 3.116, "hse06": 4.196, "dielectric_dependent_pbe0": 4.827, "dielectric_dependent_pbe0_with_vibrations": 4.543}, "cations": {"Ba": {"anions_around": 6.545, "median_bond_angstrom": 2.73}, "Ti": {"anions_around": 5.077, "median_bond_angstrom": 1.919}}, "largest_force_left_ev_angstrom": 0.028, "structure_from_learned_potential": {"lattice_angstrom": [[11.442, 0.0, 0.0], [0.0, 11.442, 0.0], [0.0, 0.0, 11.442]], "sites_fractional": [["O", 0.7586, 0.7298, 0.2824], ["Ba", 0.5825, 0.5436, 0.9206], ["O", 0.0025, 0.7315, 0.3395], ["O", 0.2943, 0.5295, 0.6033], ["Ti", 0.7275, 0.8779, 0.4771], ["O", 0.2295, 0.9715, 0.6066], ["O", 0.7831, 0.2506, 0.4089], ["Ti", 0.0875, 0.725, 0.1661], ["O", 0.6188, 0.8839, 0.3661], ["O", 0.1196, 0.7248, 0.0116], ["O", 0.3515, 0.2141, 0.3774], ["O", 0.0252, 0.8855, 0.1795], ["N", 0.3382, 0.7524, 0.7563], ["O", 0.5099, 0.3863, 0.563], ["Ba", 0.7, 0.9938, 0.7801], ["Ti", 0.8481, 0.4789, 0.6035], ["O", 0.0229, 0.044, 0.924], ["O", 0.6808, 0.22, 0.6736], ["Ti", 0.4847, 0.7807, 0.6473], ["Ti", 0.7008, 0.6199, 0.4], ["N", 0.5754, 0.3256, 0.2968], ["O", 0.1028, 0.3353, 0.33], ["Ti", 0.738, 0.3606, 0.2913], ["Ti", 0.2228, 0.8204, 0.6434], ["Ti", 0.69, 0.1758, 0.5226], ["O", 0.3887, 0.442, 0.8248], ["O", 0.4925, 0.8769, 0.1557], ["O", 0.3912, 0.4438, 0.3446], ["O", 0.4758, 0.4295, 0.0924], ["O", 0.1085, 0.2358, 0.8063], ["O", 0.1987, 0.5859, 0.8337], ["O", 0.296, 0.0831, 0.8053], ["Ti", 0.5066, 0.485, 0.2333], ["Ba", 0.2872, 0.6329, 0.398], ["O", 0.8761, 0.8577, 0.8158], ["Ti", 0.7653, 0.3154, 0.7907], ["Ti", 0.9791, 0.2105, 0.8977], ["O", 0.8966, 0.3391, 0.6441], ["O", 0.7299, 0.4807, 0.4812], ["Ti", 0.3959, 0.9708, 0.8591], ["Ti", 0.0237, 0.4721, 0.3032], ["O", 0.7651, 0.9187, 0.1624], ["N", 0.8875, 0.447, 0.2138], ["O", 0.9896, 0.2587, 0.0535], ["O", 0.2474, 0.7872, 0.2051], ["Ti", 0.8937, 0.8437, 0.2543], ["Ti", 0.8645, 0.3666, 0.0677], ["O", 0.7896, 0.5146, 0.0161], ["N", 0.6726, 0.5255, 0.2596], ["O", 0.9432, 0.5942, 0.6613], ["Ti", 0.2455, 0.7361, 0.8961], ["Ba", 0.3871, 0.9972, 0.4198], ["Ti", 0.6455, 0.8286, 0.1942], ["O", 0.5106, 0.6204, 0.7002], ["N", 0.9805, 0.5191, 0.454], ["Ti", 0.3832, 0.7596, 0.1256], ["O", 0.6443, 0.3154, 0.8884], ["Ba", 0.9858, 0.114, 0.4522], ["Ti", 0.004, 0.9401, 0.8054], ["O", 0.871, 0.9244, 0.3876], ["Ba", 0.9401, 0.6449, 0.8781], ["O", 0.5054, 0.0599, 0.92], ["Ti", 0.169, 0.1116, 0.6993], ["Ba", 0.4616, 0.248, 0.7436], ["O", 0.9208, 0.692, 0.1289], ["Ti", 0.598, 0.5111, 0.6002], ["Ba", 0.1733, 0.0239, 0.0863], ["O", 0.127, 0.5677, 0.2155], ["Ba", 0.2535, 0.4451, 0.0246], ["Ti", 0.4688, 0.3152, 0.4153], ["Ti", 0.7837, 0.6058, 0.1482], ["O", 0.8096, 0.7183, 0.4957], ["O", 0.8396, 0.1649, 0.834], ["O", 0.5663, 0.6316, 0.4753], ["O", 0.4443, 0.6447, 0.2202], ["Ba", 0.114, 0.4097, 0.6536], ["O", 0.12, 0.7378, 0.5537], ["O", 0.7489, 0.0292, 0.5443], ["Ti", 0.3429, 0.5698, 0.7405], ["O", 0.1926, 0.2063, 0.5859], ["N", 0.7138, 0.4762, 0.7102], ["O", 0.1295, 0.8347, 0.7927], ["O", 0.3601, 0.6612, 0.9951], ["Ba", 0.5434, 0.2069, 0.0893], ["O", 0.8979, 0.3679, 0.8893], ["O", 0.7489, 0.2853, 0.1418], ["O", 0.4855, 0.922, 0.7341], ["O", 0.6351, 0.8305, 0.6042], ["Ti", 0.9759, 0.6759, 0.492], ["O", 0.1645, 0.0913, 0.3049], ["O", 0.6648, 0.7044, 0.0841], ["Ti", 0.2223, 0.2331, 0.2839], ["O", 0.3721, 0.8001, 0.5372], ["O", 0.3193, 0.88, 0.9734], ["O", 0.0196, 0.0379, 0.6782], ["O", 0.5388, 0.1626, 0.4879], ["O", 0.2718, 0.2378, 0.1361]]}, "structure_after_r2scan": {"lattice_angstrom": [[11.493, 0.101, 0.208], [0.101, 11.499, 0.119], [0.208, 0.119, 11.364]], "sites_fractional": [["O", 0.7456, 0.7381, 0.2825], ["Ba", 0.5859, 0.5418, 0.9185], ["O", 0.0005, 0.739, 0.339], ["O", 0.2817, 0.5285, 0.6131], ["Ti", 0.7162, 0.8793, 0.4691], ["O", 0.2402, 0.9668, 0.613], ["O", 0.7867, 0.2438, 0.4105], ["Ti", 0.0874, 0.7299, 0.1763], ["O", 0.6081, 0.9015, 0.3599], ["O", 0.1171, 0.7301, 0.0188], ["O", 0.3783, 0.2061, 0.3345], ["O", 0.0209, 0.8928, 0.1769], ["N", 0.3304, 0.7445, 0.7574], ["O", 0.5067, 0.3863, 0.5643], ["Ba", 0.6976, 0.9896, 0.7816], ["Ti", 0.8474, 0.4796, 0.6066], ["O", 0.0202, 0.0438, 0.9143], ["O", 0.6783, 0.2173, 0.6723], ["Ti", 0.4775, 0.7745, 0.6539], ["Ti", 0.7065, 0.6168, 0.3986], ["N", 0.585, 0.3334, 0.3097], ["O", 0.1238, 0.343, 0.3534], ["Ti", 0.7505, 0.3594, 0.2933], ["Ti", 0.2204, 0.8151, 0.6449], ["Ti", 0.6828, 0.1733, 0.5223], ["O", 0.3903, 0.4428, 0.836], ["O", 0.4866, 0.8819, 0.1524], ["O", 0.3917, 0.4441, 0.3497], ["O", 0.4842, 0.4348, 0.1041], ["O", 0.104, 0.2334, 0.7837], ["O", 0.1976, 0.5873, 0.8528], ["O", 0.2953, 0.081, 0.8143], ["Ti", 0.5145, 0.49, 0.2427], ["Ba", 0.2874, 0.6345, 0.403], ["O", 0.878, 0.8601, 0.8045], ["Ti", 0.7607, 0.3103, 0.7896], ["Ti", 0.9755, 0.2088, 0.8826], ["O", 0.8988, 0.3404, 0.6438], ["O", 0.7349, 0.4771, 0.4821], ["Ti", 0.4, 0.9742, 0.8734], ["Ti", 0.0297, 0.468, 0.3051], ["O", 0.7575, 0.9239, 0.1539], ["N", 0.9046, 0.4225, 0.2168], ["O", 0.9893, 0.247, 0.0425], ["O", 0.2436, 0.7847, 0.2126], ["Ti", 0.8846, 0.8478, 0.2414], ["Ti", 0.8712, 0.3606, 0.0667], ["O", 0.8017, 0.5186, 0.0192], ["N", 0.6853, 0.5259, 0.2569], ["O", 0.9419, 0.5955, 0.657], ["Ti", 0.245, 0.7385, 0.905], ["Ba", 0.3847, 0.0005, 0.4274], ["Ti", 0.6365, 0.838, 0.1953], ["O", 0.5046, 0.6142, 0.6968], ["N", 0.9743, 0.5245, 0.4483], ["Ti", 0.3814, 0.7627, 0.1288], ["O", 0.6411, 0.3113, 0.8927], ["Ba", 0.9761, 0.0951, 0.4469], ["Ti", 0.0043, 0.9438, 0.7954], ["O", 0.8572, 0.9249, 0.3781], ["Ba", 0.9549, 0.649, 0.8732], ["O", 0.5038, 0.0678, 0.9273], ["Ti", 0.1865, 0.1086, 0.6963], ["Ba", 0.4566, 0.2487, 0.7476], ["O", 0.9161, 0.701, 0.1347], ["Ti", 0.5955, 0.5062, 0.5964], ["Ba", 0.1602, 0.0391, 0.0813], ["O", 0.1274, 0.5699, 0.2182], ["Ba", 0.2591, 0.4545, 0.0366], ["Ti", 0.4683, 0.3112, 0.4149], ["Ti", 0.7761, 0.6199, 0.1394], ["O", 0.8058, 0.7187, 0.4939], ["O", 0.8391, 0.1601, 0.8223], ["O", 0.567, 0.6244, 0.467], ["O", 0.4489, 0.6505, 0.2243], ["Ba", 0.1187, 0.388, 0.6055], ["O", 0.115, 0.7443, 0.5525], ["O", 0.7396, 0.025, 0.5433], ["Ti", 0.3334, 0.565, 0.7486], ["O", 0.2502, 0.2005, 0.5906], ["N", 0.7082, 0.4707, 0.7099], ["O", 0.1267, 0.8333, 0.7953], ["O", 0.3622, 0.6649, 0.0006], ["Ba", 0.5449, 0.2114, 0.1011], ["O", 0.889, 0.36, 0.8864], ["O", 0.7513, 0.2863, 0.1437], ["O", 0.4881, 0.9053, 0.7573], ["O", 0.6224, 0.8277, 0.5962], ["Ti", 0.9709, 0.6801, 0.4934], ["O", 0.1686, 0.0948, 0.3113], ["O", 0.6624, 0.7144, 0.0779], ["Ti", 0.2297, 0.2334, 0.284], ["O", 0.3713, 0.7939, 0.5396], ["O", 0.3157, 0.8804, 0.9811], ["O", 0.0319, 0.04, 0.6659], ["O", 0.5296, 0.163, 0.4983], ["O", 0.2552, 0.2443, 0.1297]]}, "run_times": ["r²SCAN and HSE06 on the channel's crystal in our DFT code (4 atoms): 11 s on 16 vCPUs (Intel Xeon).", "melt, quench and vibrations of the glass with PET-MAD, 6 runs (97 atoms): 1,449 to 1,665 s each on 4 vCPUs (AMD EPYC).", "r²SCAN relaxation of the glass in our DFT code, 6 runs (97 atoms): 287 to 1,271 s each on 16 vCPUs (Intel Xeon).", "levels of the glass in our DFT code, once with HSE06 and twice with dielectric-dependent PBE0, 6 runs (97 atoms): 453 to 743 s each on 16 vCPUs (Intel Xeon).", "melt and quench of the insulator on the channel with PET-MAD, 10 runs (281 atoms): 1,056 to 3,447 s each on 16 vCPUs (AMD EPYC).", "r²SCAN relaxation of the stack in our DFT code, 10 runs (371 atoms): 430 to 963 s each on 16 vCPUs (Intel Xeon)."]}